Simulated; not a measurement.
{"property": "binding energies and charge levels of a defect pair", "host": "wurtzite AlN", "formula": "AlN", "space_group": "P6_3mc", "defect": "B on a site of Al next to Zr on a site of Al", "symbol": "B_Al–Zr_Al", "method": "The defects' values and the gaps are calculated by DFT, and not measured. The main ones are the hybrid HSE06's, with PBE0's and r²SCAN's beside them where those were obtained. The program is the DFT code, a plane-wave PAW code, at 420 eV, with one mean-value k-point in each supercell. In every functional the cell is held at r²SCAN's lattice, and the host's sites and the distances between them are r²SCAN's. At each charge r²SCAN relaxed many starts in the small cell (sites, bonds made or broken, spins and random moves), and the best of those in the main cell. HSE06 then relaxed the best few at the charges that might be stable, with further starts where a carrier might settle on one atom. PBE0, whose gap is wider, relaxed HSE06's lowest states again. Charged cells have Kumagai and Oba's correction (Phys. Rev. B 89, 195205), by our own code, with the static permittivity. Band edges are the perfect crystal's in the same functional, a hybrid's from a coarse mesh plus r²SCAN's change to a fine one, and they aren't shifted to the measured gap. As a check of the size, r²SCAN's lowest structures were relaxed again in the large cell. There is no spin–orbit coupling, dispersion term or vibrational energy. Each run's spin is collinear and fixed. Open shells with no net spin were tried only on dangling bonds in a covalent crystal, or where some moments had turned over by themselves. Holes on separate anions were mostly tried only with parallel spins, so their net spin is undecided.", "known_error": "Against 60 measured levels of pairs, most of them in Si and none a deep one in an oxide, this method's HSE06 missed by 0.09 eV on average and by at most 0.42, so close levels or spins may be in the wrong order, and 14 of the 60 came out metastable or at or beyond a band's edge. Against 18 measured binding energies HSE06 missed by 0.21 eV on average and by at most 0.74, nearly always binding too strongly. Other functionals' values weren't checked against measurements. Levels in wide-gap oxides and nitrides are probably less sure, since they move with the share of exact exchange. The large cell moved about 95% of r²SCAN's levels and bindings by 0.09 eV or less, though it tends to move a layered host's further. Searching 61 defects again, with three times the random moves, found a lower state in HSE06 for 5 of them, by 0.2 to 0.5 eV, and at 7 of 183 stable charges.", "definitions": "The two parts are nearest neighbours of their kinds of site, and an interstitial lies beside its partner or on an atom beside it. A binding energy is the separate parts' energy less the pair's, so it's positive where they attract. At a fixed charge the parts share it in the cheapest way that their counted states allow, which may leave a hole (h⁺) or an electron (e⁻) to the crystal. At a given Fermi level each has its own stable charge, and electrons come and go at that level. A neutral defect is the lowest of its neutral state and its charged ones with their carriers given to the crystal, at the band's edge or self-trapped. Each charge has the lowest sites, shape and spin that were found for it, so a level may join states on unlike sites. Levels are thermodynamic. Stable charges, structures and unlabelled values are HSE06's. A level at or just beyond an edge is of a localised state, and may lie inside the real gap, above all where HSE06's is too narrow. Another functional's values are for the same charges, from its own valence band, and may lie outside its own gap. They're left out where no such state was obtained in it, or its lowest isn't counted. A state isn't counted if a carrier has over 30% of its weight spread on the far half of the atoms, so shallow, hydrogen-like levels are missing, and such a donor or acceptor shows as charged across the gap. Nor is one in which the host breaks down at an extreme charge, by joining its anions with more holes than the parts bring or by further atoms leaving their sites, though most that have a milder charge's shape do count, as do most pairs with v_O at +2. Such states weren't searched in full. A state's energy is its cell's less the perfect cell's, with its electrons exchanged at the valence band's top and no reservoir for its atoms. Its nearest atoms are in Å from its middle. An atom's moment is the spin in its share of the cell, which can be a neighbour's dangling bond's. A small v is a vacancy.", "notes_with_values_in_HSE06_unless_they_name_another_method": ["Some of these results are doubtful; see the notes after them."], "band_gap_eV": {"HSE06": 5.6, "PBE0": 6.32, "r2SCAN": 4.88}, "binding_energies": {"at_fixed_charge": [{"reaction": "B_Al(+1) + Zr_Al(+1) → B_Al–Zr_Al(+2)", "binding_eV": {"HSE06": -0.15, "PBE0": -0.15, "r2SCAN": -0.1, "r2SCAN_in_the_large_cell": -0.11}}, {"reaction": "B_Al(0) + Zr_Al(+1) → B_Al–Zr_Al(+1)", "binding_eV": {"HSE06": 0.17, "PBE0": 0.17, "r2SCAN": 0.18, "r2SCAN_in_the_large_cell": 0.16}}, {"reaction": "B_Al(0) + Zr_Al(0) → B_Al–Zr_Al(0)", "binding_eV": {"HSE06": 0.44, "PBE0": 0.44, "r2SCAN": 0.5, "r2SCAN_in_the_large_cell": 0.46}}, {"reaction": "B_Al(0) + Zr_Al(-1) → B_Al–Zr_Al(-1)", "binding_eV": {"HSE06": 0.64, "PBE0": 0.66, "r2SCAN": 0.75, "r2SCAN_in_the_large_cell": 0.69}}, {"reaction": "B_Al(0) + Zr_Al(-1) + e⁻ → B_Al–Zr_Al(-2)", "binding_eV": {"HSE06": 0.74}}], "by_fermi_level_in_HSE06": [{"fermi_level": "the valence band's top", "reaction": "B_Al(+1) + Zr_Al(+1) → B_Al–Zr_Al(+2)", "binding_eV": {"HSE06": -0.15}}, {"fermi_level": "mid-gap", "reaction": "B_Al(0) + Zr_Al(+1) → B_Al–Zr_Al(+1)", "binding_eV": {"HSE06": 0.17}}, {"fermi_level": "the conduction band's bottom", "reaction": "B_Al(0) + Zr_Al(-1) + e⁻ → B_Al–Zr_Al(-2)", "binding_eV": {"HSE06": 0.74}}], "between_neutral_defects_in_HSE06": {"binding_eV": {"HSE06": 0.44}, "with_their_carriers_in_the_crystal": []}, "further_apart_in_r2SCAN": {"charge": 1, "about": "Some pairings beyond nearest neighbours, on the nearest pair's kinds of site, each relaxed once at its spin, with no search. A negative energy means that it's bound more strongly.", "pairings": [{"sites_apart_Å": 4.37, "energy_above_the_nearest_pair_eV": {"r2SCAN": 0.14}}, {"sites_apart_Å": 4.37, "energy_above_the_nearest_pair_eV": {"r2SCAN": 0.16}}, {"sites_apart_Å": 4.37, "energy_above_the_nearest_pair_eV": {"r2SCAN": 0.18}}]}}, "stable_charges_in_HSE06": [2, 1, 0, -1, -2], "charge_transition_levels": [{"transition": "(+2/+1)", "above_valence_band_eV": {"HSE06": 0.23, "PBE0": 0.61, "r2SCAN": -0.24, "r2SCAN_in_the_large_cell": -0.23}, "below_conduction_band_in_HSE06_eV": 5.37}, {"transition": "(+1/0)", "above_valence_band_eV": {"HSE06": 4.32, "PBE0": 4.7, "r2SCAN": 3.75, "r2SCAN_in_the_large_cell": 3.77}, "below_conduction_band_in_HSE06_eV": 1.28}, {"transition": "(0/-1)", "above_valence_band_eV": {"HSE06": 5.04, "PBE0": 5.41, "r2SCAN": 4.4, "r2SCAN_in_the_large_cell": 4.41}, "below_conduction_band_in_HSE06_eV": 0.56}, {"transition": "(-1/-2)", "above_valence_band_eV": {"HSE06": 5.51, "PBE0": 5.88, "r2SCAN": 4.94, "r2SCAN_in_the_large_cell": 4.96}, "below_conduction_band_in_HSE06_eV": 0.09}], "parts_alone": {"B_Al": {"stable_charges_in_HSE06": [1, 0], "charge_transition_levels": [{"transition": "(+1/0)", "above_valence_band_eV": {"HSE06": 0.54, "PBE0": 0.92, "r2SCAN": 0.04, "r2SCAN_in_the_large_cell": 0.04}, "below_conduction_band_in_HSE06_eV": 5.06}]}, "Zr_Al": {"stable_charges_in_HSE06": [1, 0, -1], "charge_transition_levels": [{"transition": "(+1/0)", "above_valence_band_eV": {"HSE06": 4.59, "PBE0": 4.97, "r2SCAN": 4.07, "r2SCAN_in_the_large_cell": 4.07}, "below_conduction_band_in_HSE06_eV": 1.01}, {"transition": "(0/-1)", "above_valence_band_eV": {"HSE06": 5.25, "PBE0": 5.64, "r2SCAN": 4.66, "r2SCAN_in_the_large_cell": 4.64}, "below_conduction_band_in_HSE06_eV": 0.35}]}}, "states": [{"method": "HSE06", "charge": 3, "stable_for_fermi_levels_eV": null, "net_spin_μB": 0, "structure": "One B lies 0.52 Å from a 4-fold site of Al, with 3 N at 1.50 to 1.54 Å. One Zr lies on a 4-fold site of Al, with 5 N at 2.01 to 2.88 Å. Those two atoms are 3.15 Å apart.", "energy_eV": {"HSE06": -3264.799}, "of_which_Kumagai_Oba_correction_eV": 1.93}, {"method": "HSE06", "charge": 2, "stable_for_fermi_levels_eV": [0.0, 0.23], "net_spin_μB": 1, "structure": "One B lies 0.60 Å from a 4-fold site of Al, with 3 N at 1.51 Å. One Zr lies on a 4-fold site of Al, with 4 N at 2.02 to 2.11 Å. Those two atoms are 3.18 Å apart. Its largest moments, in μB, are 0.80 on N.", "energy_eV": {"HSE06": -3266.202}, "of_which_Kumagai_Oba_correction_eV": 0.99, "nearest_atoms": ["B 0.00 -1.15 -1.10", "Zr 0.00 1.15 1.10", "N 0.00 -0.83 0.37", "N -1.34 -1.44 -1.74", "N 1.34 -1.44 -1.75", "N -1.66 2.19 0.62", "N 1.66 2.19 0.62", "N 0.00 1.21 3.16", "N 0.00 1.50 -1.84"], "next_state_found": {"method": "HSE06", "higher_by_eV": {"HSE06": 0.11}, "net_spin_μB": 1, "structure": "One B lies 0.53 Å from a 4-fold site of Al, with 3 N at 1.50 to 1.54 Å. One Zr lies on a 4-fold site of Al, with 5 N at 2.01 to 2.88 Å. Those two atoms are 3.15 Å apart. Its largest moments, in μB, are 0.79 on N."}}, {"method": "HSE06", "charge": 1, "stable_for_fermi_levels_eV": [0.23, 4.32], "net_spin_μB": 0, "structure": "One B lies on a 4-fold site of Al, with 4 N at 1.63 to 1.69 Å. One Zr lies on a 4-fold site of Al, with 5 N at 2.02 to 2.86 Å. Those two atoms are 3.12 Å apart.", "energy_eV": {"HSE06": -3265.977}, "of_which_Kumagai_Oba_correction_eV": 0.292, "nearest_atoms": ["B 0.77 1.35 0.06", "Zr -0.77 -1.35 -0.06", "N 0.78 2.89 -0.47", "N 0.75 1.29 1.72", "N -0.62 0.65 -0.53", "N 2.12 0.49 -0.48", "N 0.88 -2.39 -0.59", "N -2.46 -2.37 -0.60", "N -0.80 -1.41 1.99"], "next_state_found": {"method": "HSE06", "higher_by_eV": {"HSE06": 0.05}, "net_spin_μB": 0, "structure": "One B lies 0.46 Å from a 4-fold site of Al, with 3 N at 1.53 to 1.54 Å. One Zr lies 0.31 Å from a 4-fold site of Al, with 5 N at 2.02 to 2.63 Å. Those two atoms are 3.01 Å apart."}}, {"method": "HSE06", "charge": 0, "stable_for_fermi_levels_eV": [4.32, 5.04], "net_spin_μB": 1, "structure": "One B lies on a 4-fold site of Al, with 4 N at 1.59 to 1.72 Å. One Zr lies on a 4-fold site of Al, with 5 N at 2.08 to 2.77 Å. Those two atoms are 3.15 Å apart. Its largest moments, in μB, are 0.56 on Zr.", "energy_eV": {"HSE06": -3261.655}, "of_which_Kumagai_Oba_correction_eV": 0, "nearest_atoms": ["B 1.57 0.01 0.12", "Zr -1.57 -0.01 -0.12", "N 0.35 -0.82 -0.46", "N 2.92 -0.74 -0.42", "N 1.51 0.04 1.78", "N 1.50 1.64 -0.44", "N -3.39 -0.93 -0.54", "N -1.62 2.04 -0.59", "N -1.62 0.02 2.05"]}, {"method": "HSE06", "charge": -1, "stable_for_fermi_levels_eV": [5.04, 5.51], "net_spin_μB": 2, "structure": "One B lies 0.57 Å from a 4-fold site of Al, with 3 N at 1.44 to 1.54 Å. One Zr lies 0.45 Å from a 4-fold site of Al, with 5 N at 2.13 to 2.60 Å. Those two atoms are 2.98 Å apart. Its largest moments, in μB, are 0.96 on Zr and 0.11 on N.", "energy_eV": {"HSE06": -3256.615}, "of_which_Kumagai_Oba_correction_eV": 0.097, "nearest_atoms": ["B -0.93 0.54 -1.04", "Zr 0.93 -0.54 1.04", "N -0.83 0.48 0.40", "N -1.90 -0.48 -1.66", "N -0.54 1.89 -1.66", "N 2.85 0.35 0.79", "N 1.13 -2.65 0.78", "N 1.17 -0.67 3.42", "N 1.22 -0.71 -1.54"], "next_state_found": {"method": "HSE06", "higher_by_eV": {"HSE06": 0.1}, "net_spin_μB": 2, "structure": "One Zr lies on a 4-fold site of Al, with 5 N at 2.08 to 2.78 Å. One B lies on a 4-fold site of Al, with 4 N at 1.54 to 1.70 Å. Those two atoms are 3.16 Å apart. Its largest moments, in μB, are 0.81 on Zr and 0.22 on Al."}}, {"method": "HSE06", "charge": -2, "stable_for_fermi_levels_eV": [5.51, 5.6], "net_spin_μB": 1, "structure": "One B lies 0.57 Å from a 4-fold site of Al, with 3 N at 1.39 to 1.54 Å. One Zr lies 0.44 Å from a 4-fold site of Al, with 5 N at 2.07 to 2.73 Å. Those two atoms are 3.06 Å apart. Its largest moments, in μB, are 0.51 on Zr.", "energy_eV": {"HSE06": -3251.107}, "of_which_Kumagai_Oba_correction_eV": 0.577, "nearest_atoms": ["B -0.89 0.52 -1.13", "Zr 0.89 -0.52 1.13", "N -0.73 0.42 0.24", "N -0.52 1.90 -1.70", "N -1.89 -0.51 -1.70", "N 2.86 0.32 0.83", "N 1.14 -2.64 0.82", "N 1.23 -0.71 3.48", "N 1.29 -0.75 -1.56", "Al -3.50 0.26 -0.99", "Al -1.99 2.91 -0.99"], "next_state_found": {"method": "HSE06", "higher_by_eV": {"HSE06": 0.33}, "net_spin_μB": 1, "structure": "One Zr lies 0.30 Å from a 4-fold site of Al, with 5 N at 2.09 to 2.78 Å. One B lies on a 4-fold site of Al, with 4 N at 1.49 to 1.70 Å. Those two atoms are 3.20 Å apart. Its largest moments, in μB, are 0.44 on Zr."}}, {"method": "HSE06", "charge": -3, "stable_for_fermi_levels_eV": null, "net_spin_μB": 2, "structure": "One B lies 0.56 Å from a 4-fold site of Al, with 3 N at 1.38 to 1.55 Å. One Zr lies 0.40 Å from a 4-fold site of Al, with 4 N at 2.06 to 2.29 Å. Those two atoms are 3.12 Å apart. Its largest moments, in μB, are 0.87 on Zr.", "energy_eV": {"HSE06": -3244.878}, "of_which_Kumagai_Oba_correction_eV": 1.421}], "search": {"charges_tried": [-3, -2, -1, 0, 1, 2, 3], "r2SCAN_relaxations_in_the_small_cell": 404, "r2SCAN_relaxations_in_the_main_cell": 58, "HSE06_relaxations": 23}, "host_crystal": {"lattice": "relaxed in r²SCAN", "primitive_cell_Å": ["3.1066 0.0000 0.0000", "-1.5533 2.6904 0.0000", "0.0000 0.0000 4.9785"], "atoms_Å": ["Al 0.0000 1.7936 0.0010", "Al 1.5533 0.8968 2.4902", "N 0.0000 1.7936 1.9008", "N 1.5533 0.8968 4.3900"], "static_permittivity_in_r2SCAN_xx_yy_zz": [7.7, 7.7, 9.1], "supercells": {"small": {"atoms": 72, "nearest_image_Å": 9.6}, "main": {"atoms": 160, "nearest_image_Å": 12.4, "matrix": [[-4, 0, 0], [1, -2, 2], [2, 5, 0]], "k_point": [0.188, 0.145, 0.25]}, "large": {"atoms": 320, "nearest_image_Å": 15.9}}}, "notes_on_the_results": {"notes_with_values_in_HSE06_unless_they_name_another_method": ["B_Al–Zr_Al(-2) has more electrons than such parts usually hold, near the conduction band, so some may be the host's own."]}, "run_times": ["search of many r²SCAN relaxations, four at a time, in the small cell, 10 runs (72 atoms): 432 to 1,162 s each on 16 vCPUs (AMD EPYC).", "r²SCAN relaxation, in the main cell, 62 runs: 19 to 204 s each on 8 vCPUs (AMD EPYC, Intel Xeon).", "HSE06 band edges, in the primitive cell (4 atoms): 8 s on 32 vCPUs (AMD EPYC).", "r²SCAN band edges, in the primitive cell, 2 runs (4 atoms): 6 to 10 s each on 32 vCPUs (AMD EPYC).", "HSE06 relaxation, in the main cell, 24 runs: 5 to 14 s each on one H100.", "r²SCAN relaxation, in the large cell: 29 s on 32 vCPUs (AMD EPYC).", "r²SCAN relaxation, in the large cell, 5 runs: 5 to 8 s each on one H100.", "PBE0 relaxation, in the main cell, 6 runs: 4 to 7 s each on one H100.", "PBE0 band edges, in the primitive cell (4 atoms): 9 s on 32 vCPUs (AMD EPYC)."]}